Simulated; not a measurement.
{"formula": "Li4Sr3Ge2N6", "space_group": "C2/m", "property": "dielectric response", "method": {"name": "r²SCAN perturbation theory, at 0 K", "program": "dft", "known_error": "In our tests against measurements, in r²SCAN, electronic permittivities of main-group and closed-shell compounds were typically 4% too high (65 crystals), and static ones from 20 to 40 were 16% off (20, mostly measured at room temperature)."}, "notes": ["The indices and the reflectance, at normal incidence, hold well below the gap and above the vibrations, and the polarisability is by Clausius and Mossotti's relation. A single permittivity is a mean over directions, and the single index and the reflectance follow from the mean electronic permittivity. The principal indices are listed lowest first, and the birefringence is their spread.", "Tensors have x along a and y in the plane of a and b, and a Born tensor is that of the atom at its site's listed position, with a row for each direction of the field. An element's sites are numbered in the structure's order.", "The listed frequencies are harmonic, at Γ and transverse, with each degenerate set given once. Stability away from Γ wasn't calculated.", "The remaining notes are on the crystal's structure and ground state.", "The gap in r²SCAN is typically 20 to 30% too narrow, by our tests."], "values": {"static_permittivity": 20.8, "electronic_permittivity": 5.0, "ionic_permittivity": 15.8, "refractive_index": 2.24, "principal_refractive_indices": [2.167, 2.266, 2.276], "birefringence": 0.109, "reflectance_below_the_gap": 0.146, "electronic_polarisability_Å3_per_formula_unit": 26.4, "static_permittivity_tensor": [[19.2, 0, 1.6], [0, 24.6, 0], [1.6, 0, 18.5]], "electronic_permittivity_tensor": [[5.04, 0, -0.22], [0, 5.13, 0], [-0.22, 0, 4.84]], "born_charges_e": [{"site": "Li", "mean": 0.97, "tensor": [[0.83, -0.19, 0.07], [-0.24, 0.98, 0.05], [0.03, -0.06, 1.1]]}, {"site": "Sr1", "mean": 2.73, "tensor": [[2.9, 0, -0.16], [0, 2.43, 0], [-0.37, 0, 2.85]]}, {"site": "Sr2", "mean": 2.34, "tensor": [[2.64, 0, 0.06], [0, 2.52, 0], [0.11, 0, 1.86]]}, {"site": "Ge", "mean": 2.52, "tensor": [[2.37, 0, -0.69], [0, 2.62, 0], [-0.6, 0, 2.59]]}, {"site": "N1", "mean": -2.78, "tensor": [[-3.21, 0, 0.05], [0, -2.28, 0], [0.04, 0, -2.85]]}, {"site": "N2", "mean": -2.69, "tensor": [[-2.46, 0.29, 0.26], [0.33, -3.02, -0.32], [0.28, -0.25, -2.61]]}], "infrared_active_frequencies_cm-1": [49, 93, 110, 122, 159, 181, 227, 251, 335, 351, 371, 386, 395, 431, 475, 480, 499, 533, 547, 688, 715], "permittivity_that_each_adds": [2.37, 1.53, 3.63, 1.23, 1.54, 0.51, 0.11, 0.45, 0.37, 0.46, 1.07, 0.35, 0.65, 0.0, 0.29, 0.0, 0.25, 0.42, 0.0, 0.43, 0.11], "other_optical_frequencies_cm-1": [116, 118, 153, 180, 187, 195, 281, 302, 330, 357, 368, 384, 430, 447, 486, 506, 525, 526, 573, 714, 750], "highest_polar_longitudinal_frequency_cm-1": 787}, "structure": {"cell": {"a": 6.142, "b": 9.992, "c": 6.307, "beta": 91.37}, "sites": [["Li", "8j", 0.1371, 0.3206, 0.8811], ["Sr", "2a", 0, 0, 0], ["Sr", "4h", 0, 0.1901, 0.5], ["Ge", "4i", 0.3881, 0, 0.6792], ["N", "4i", 0.3013, 0, 0.3695], ["N", "8j", 0.2038, 0.3441, 0.1982]], "relaxed_in": "r²SCAN", "starting_structure": "a measured one from the Crystallography Open Database"}, "ground_state": {"method": "r²SCAN", "program": "dft", "energy_above_hull_meV_per_atom": 0, "magnetic_order": "none"}, "notes_on_the_results": {"notes": ["Of the 15.8 that the ions add to the mean permittivity, 3.63 comes from the vibration at 110 cm⁻¹ (kinetic energy 59% Sr, 22% N and 17% Ge), 2.37 from that at 49 cm⁻¹ (80% Sr and 10% Ge) and 1.54 from that at 159 cm⁻¹ (62% Sr, 23% Ge and 13% N). The polar vibrations' mean frequency, weighted by what each adds and taken over inverse squares, is 97 cm⁻¹.", "The lowest optical vibration's kinetic energy is 80% Sr and 10% Ge, and the highest one's 94% N.", "The structure's symmetry forbids piezoelectricity."]}, "run_times": {"this_property": ["r²SCAN DFPT Γ-point phonons, permittivity and Born charges with their ground state (15 atoms, 72 k-points, 288-point k-mesh for the field's response in a reduced basis): 11 min on 16 vCPUs (Intel Xeon)."]}}